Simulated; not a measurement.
{"formula": "Sb2TeS2", "space_group": "R3m", "property": "electric field gradients and quadrupole couplings", "method": {"name": "r²SCAN+rVV10", "program": "dft", "known_error": "In our tests on 74 crystals, 83 quadrupole couplings of various elements lay typically 10% from the measured ones, and within 25% four times in five, though small ones can be far off."}, "notes": ["The gradients are for atoms at rest. Vzz is the tensor's principal value of largest size. A coupling is the size of eQVzz/h, for the isotope's tabulated quadrupole moment Q (Stone, IAEA, INDC(NDS)-0833, 2021). A site's number counts its element's sites in the structure's order.", "Spin–orbit coupling is left out, which can move the gradients at and beside Sb and Te. In our tests it moved some heavy elements' by next to nothing, and Bi's in Bi₂Se₃ by over half.", "The remaining notes are on the crystal's structure and ground state.", "Without spin–orbit coupling, a narrow gap in r²SCAN+rVV10 of a compound of Sb, Te, Hg or Tl can be too wide as well as too narrow.", "With spin–orbit coupling a gap in r²SCAN+rVV10 is usually too narrow, so it needn't be nearer the real one than the gap without."], "structure": {"cell": {"a": 4.026, "c": 28.719}, "sites": [["Sb", "3a", 0, 0, 0], ["Sb", "3a", 0, 0, 0.2121], ["Te", "3a", 0, 0, 0.3958], ["S", "3a", 0, 0, 0.6048], ["S", "3a", 0, 0, 0.8312]], "relaxed_in": "r²SCAN+rVV10", "starting_structure": "a calculated one from the Alexandria database"}, "values": {"sites": {"Sb1": {"Vzz_1e21_V_per_m2": -0.185, "asymmetry": 0.0, "Vzz_axis": "along c", "isotope": "121Sb", "quadrupole_coupling_size_MHz": 2.43, "highest_NQR_line_MHz": 0.729}, "Sb2": {"Vzz_1e21_V_per_m2": -1.15, "asymmetry": 0.0, "Vzz_axis": "along c", "isotope": "121Sb", "quadrupole_coupling_size_MHz": 15.0, "highest_NQR_line_MHz": 4.51}, "Te": {"Vzz_1e21_V_per_m2": 3.63, "asymmetry": 0.0}, "S1": {"Vzz_1e21_V_per_m2": 2.16, "asymmetry": 0.0, "isotope": "33S", "quadrupole_coupling_size_MHz": 3.62, "highest_NQR_line_MHz": 1.81}, "S2": {"Vzz_1e21_V_per_m2": -4.8, "asymmetry": 0.0, "isotope": "33S", "quadrupole_coupling_size_MHz": 8.05, "highest_NQR_line_MHz": 4.03}}}, "ground_state": {"method": "r²SCAN+rVV10", "program": "dft", "energy_above_hull_meV_per_atom": 44, "magnetic_order": "none"}, "notes_on_the_results": {"notes": ["By Löwdin's projections, Sb1's p orbital along the axis of Vzz holds 0.88 electrons, and the two across it 0.88 each on average; Sb2's p orbital along the axis of Vzz holds 0.78 electrons, and the two across it 0.77 each on average. These counts move charge from anions to cations, so they compare only between sites with like neighbours, and to about 0.03 electron. In our tests an imbalance of under 0.2 electron followed the gradient poorly."]}, "run_times": {"this_property": ["r²SCAN+rVV10 single point with electric field gradients (5 atoms, 392 k-points): 10 s on 4 vCPUs (AMD EPYC).", "r²SCAN+rVV10 single point (5 atoms, 392 k-points): 17 s on 4 vCPUs (AMD EPYC).", "Together these used 1.8 vCPU-minutes."]}}